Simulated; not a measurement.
{"material": "TiNi₂Ga on 4H-SiC(000-1)", "family": "contacts to silicon carbide", "design": {"semiconductor": "4H-SiC", "face": "(000-1)", "contact": "TiNi2Ga"}, "name": "TiNi₂Ga on 4H-SiC(000-1)", "semiconductor": "4H-SiC", "semiconductor_face": "(000-1)", "contact": "TiNi2Ga", "contact_structure": "relaxed from COD 1522461", "contact_space_group": "Fm-3m", "spin": "none, so any magnetic order is left out", "terminating_element": null, "segregated_element": null, "method": "Periodic cells of alternating semiconductor and contact, each with two interfaces and its own orientation of the contact, which takes the strain. The learned potential PET-MAD chose each cell's endings and arrangement. Our DFT code then relaxed all but the semiconductor's middle in r²SCAN (PAW, 480 eV). A barrier joins r²SCAN's Fermi level to the bulk's HSE06 band edges through the electrostatic potential in that middle, with spin–orbit coupling in the valence edge. It is the named face's, and the interface energy is the mean of that face's and the opposite one's. The interface energy is against the bulk semiconductor and the strained contact, whose strain energy is the learned potential's, at the chemical potentials given, which are in the middle of any range that is left free, and against the pure element for any added atoms. That with no reservoir has each cell at the potentials that favour it least, of those that the two crystals allow. A relaxation has settled once its forces are under 0.12 eV/Å and the next step promises under 0.03 eV, or once they are under 0.35 eV/Å and two steps have gained under 0.03 eV.", "check_against_measurements": {"summary": "This method failed its comparison with measurements on such contacts. Against 8 published barriers of cleanly laid or reacted contacts on bare 6H-SiC, it was 0.39 eV off (root mean square), and 0.18 eV too high on average. Seven more, on oxygen-covered 3C-SiC, were 0.71 eV too low. Over all 15, the difference between two contacts was 0.51 eV off, which is worse than the 0.41 eV of predicting none, and had the right sign in only 12 of 23 pairs that differ by 0.2 eV or more. Most compounds, and interface energies, are unchecked. The calculated gaps are 0.11 to 0.14 eV under the measured ones in Hara's thesis (Kyoto University). So these values are this method's, and aren't known to be a real contact's.", "properties": {}}, "notes": ["on this polar face the barrier is rough, as the potential's slope in the semiconductor's middle is followed in a straight line to the face", "every interface is clean and at 0 K; the search lets the outer 3 to 4 Å of each crystal mix, which for a reactive metal can take up most or all of the contact, as that may be only 11 Å thick", "the search is short and can miss the lowest arrangement, and the barriers have no image lowering or band bending", "the k-mesh is shifted to leave out the zone's centre, so states at a band's very edge aren't sampled; a negative barrier means that the Fermi level lies in the band, and its size is rough", "VASP supplied the band edges' small steps from the k-mesh to the true extrema, and the spin–orbit shift", "the search could add or remove outer atoms, so the element that meets the contact needn't be the one that usually ends this face"], "caution": "Some of these results are doubtful; see the notes after them.", "electron_barrier_eV": 1.37, "hole_barrier_eV": 1.77, "hse06_band_gap_eV": 3.14, "interface_energy_J_per_m2": 1.78, "interface_energy_with_no_reservoir_J_per_m2": 2.5, "values_are": "means over the cells", "cells_without_a_result": 0, "barrier_standard_error_eV": 0.27, "barrier_standard_error_is": "from the 0.27 eV by which such a contact's cells usually scatter", "chemical_potentials_against_the_elements_eV": {"Si": -0.36, "C": -0.36, "Ti": -0.75, "Ni": -0.37, "Ga": -0.75}, "cells": [{"contact_face": "(111)", "contact_strains_percent": [-1.3, -1.3], "area_angstrom2": 57.4, "formula": "C63Ga16Ni37Si69Ti17", "electron_barrier_eV": 1.37, "hole_barrier_eV": 1.77, "interface_energy_J_per_m2": 1.78, "rough_electron_barrier_at_the_opposite_face_eV": 1.05, "k_mesh": [4, 4, 1], "largest_force_eV_per_angstrom": 0.093, "relaxation_settled": true, "thickest_mixed_layer_angstrom": 1.6, "contact_atoms": 70, "contact_atoms_over_3.6_angstrom_from_the_semiconductors": 46, "structure_from_the_learned_potential": {"lattice_angstrom": [[6.152, 5.327, 0.0], [-7.689, 2.664, 0.0], [-3.71, 0.39, 39.475]], "species": ["Ti", "Ti", "Ti", "Ti", "Ni", "Ni", "Ga", "Ga", "Ga", "Ga", "Ni", "Ni", "Ni", "Ni", "Ni", "Ni", "Ni", "Si", "Si", "Si", "Si", "Si", "Si", "Si", "C", "C", "C", "C", "C", "C", "C", "Si", "Si", "Si", "Si", "Si", "Si", "Si", "C", "C", "C", "C", "C", "C", "C", "Si", "Si", "Si", "Si", "Si", "Si", "Si", "C", "C", "C", "C", "C", "C", "C", "Si", "Si", "Si", "Si", "Si", "Si", "Si", "C", "C", "C", "C", "C", "C", "C", "Si", "Si", "Si", "Si", "Si", "Si", "Si", "C", "C", "C", "C", "C", "C", "C", "Si", "Si", "Si", "Si", "Si", "Si", "Si", "C", "C", "C", "C", "C", "C", "C", "Si", "Si", "Si", "Si", "Si", "Si", "Si", "C", "C", "C", "C", "C", "C", "C", "Si", "Si", "Si", "Si", "Si", "Si", "Si", "C", "C", "C", "C", "C", "C", "C", "Si", "Si", "Si", "Si", "Si", "Si", "Si", "C", "C", "C", "C", "C", "C", "C", "Ti", "Si", "Si", "Si", "Ni", "Si", "Si", "Si", "Ni", "Ni", "Ni", "Ni", "Ti", "Ti", "Ti", "Ti", "Ni", "Ni", "Ni", "Ga", "Ga", "Ga", "Ga", "Ni", "Ni", "Ni", "Ni", "Ti", "Ti", "Ti", "Ti", "Ni", "Ni", "Ni", "Ni", "Ga", "Ga", "Ga", "Ga", "Ni", "Ni", "Ni", "Ni", "Ti", "Ti", "Ti", "Ti", "Ni", "Ni", "Ni", "Ni", "Ga", "Ga", "Ga", "Ga", "Ni", "Ni", "Ni", "Ni"], "cartesian_positions_angstrom": [[-2.581, 4.02, -14.682], [0.719, 6.742, -14.674], [4.324, 5.342, -14.562], [1.562, 2.72, -14.52], [-1.68, 6.256, -14.236], [-0.991, 2.296, -13.962], [-0.213, 4.625, -13.129], [-7.087, 2.991, -13.09], [-3.282, 1.847, -13.121], [-3.817, 5.782, -13.008], [2.317, 4.833, -12.792], [-4.846, 3.648, -12.737], [0.707, 2.61, -12.315], [-2.432, 3.868, -12.126], [0.778, 6.613, -12.129], [-1.5, 0.737, -11.924], [-1.675, 6.298, -11.81], [3.024, 5.286, -10.495], [-4.648, 2.735, -10.477], [-1.49, 2.654, -10.406], [-0.024, 5.315, -10.386], [1.593, 2.638, -10.344], [-3.085, 5.329, -10.343], [-7.652, 2.687, -10.317], [1.531, 6.235, -9.841], [-3.068, 3.536, -9.809], [-1.556, 0.881, -9.782], [0.024, 3.548, -9.775], [3.087, 3.554, -9.752], [-6.14, 3.555, -9.694], [-1.541, 6.216, -9.708], [1.53, 6.228, -7.906], [-3.068, 3.549, -7.883], [-1.548, 0.886, -7.883], [0.008, 3.551, -7.867], [3.082, 3.56, -7.861], [-6.147, 3.55, -7.833], [-1.54, 6.218, -7.835], [-3.083, 1.776, -7.278], [1.54, 4.452, -7.268], [-1.537, 4.436, -7.258], [-4.603, 4.443, -7.252], [-0.01, 1.777, -7.255], [0.003, 7.098, -7.243], [4.612, 4.448, -7.246], [-0.004, 1.778, -5.352], [1.539, 4.445, -5.359], [-4.608, 4.442, -5.351], [4.614, 4.445, -5.347], [-3.079, 1.776, -5.361], [-1.538, 4.437, -5.351], [0.004, 7.102, -5.346], [-6.151, 3.554, -4.728], [3.076, 3.554, -4.727], [-3.075, 3.549, -4.726], [-1.538, 6.215, -4.726], [-1.541, 0.892, -4.726], [0.002, 3.555, -4.728], [1.54, 6.216, -4.725], [-6.152, 3.552, -2.832], [3.076, 3.552, -2.832], [-3.076, 3.552, -2.832], [-1.538, 6.215, -2.832], [-1.538, 0.888, -2.832], [0.0, 3.552, -2.832], [1.538, 6.215, -2.832], [-4.614, 2.664, -2.209], [-3.076, 5.327, -2.209], [-1.538, 2.664, -2.209], [0.0, 5.327, -2.209], [0.0, 0.0, -2.209], [1.538, 2.664, -2.209], [3.076, 5.327, -2.209], [-4.614, 2.664, -0.315], [-3.076, 5.327, -0.315], [-1.538, 2.664, -0.315], [0.0, 5.327, -0.315], [0.0, 0.0, -0.315], [1.538, 2.664, -0.315], [3.076, 5.327, -0.315], [-6.152, 3.552, 0.315], [3.076, 3.552, 0.315], [-3.076, 3.552, 0.315], [-1.538, 6.215, 0.315], [-1.538, 0.888, 0.315], [0.0, 3.552, 0.315], [1.538, 6.215, 0.315], [-6.152, 3.552, 2.203], [3.076, 3.552, 2.203], [-3.076, 3.552, 2.203], [-1.538, 6.215, 2.203], [-1.538, 0.888, 2.203], [0.0, 3.552, 2.203], [1.538, 6.215, 2.203], [0.0, 1.776, 2.826], [1.538, 4.44, 2.826], [-4.614, 4.44, 2.826], [4.614, 4.44, 2.826], [-3.076, 1.776, 2.826], [-1.538, 4.44, 2.826], [0.0, 7.103, 2.826], [-0.0, 1.779, 4.724], [1.535, 4.438, 4.723], [-4.61, 4.44, 4.721], [4.614, 4.439, 4.722], [-3.077, 1.771, 4.721], [-1.535, 4.437, 4.723], [-0.004, 7.106, 4.721], [-6.149, 3.556, 5.354], [3.076, 3.552, 5.353], [-3.073, 3.545, 5.354], [-1.539, 6.213, 5.354], [-1.538, 0.886, 5.353], [-0.0, 3.551, 5.362], [1.531, 6.215, 5.354], [-3.063, 3.53, 7.238], [1.514, 6.211, 7.238], [-6.142, 3.571, 7.238], [3.069, 3.55, 7.239], [-1.536, 0.891, 7.24], [-1.534, 6.207, 7.24], [-0.0, 3.548, 7.262], [-3.081, 5.31, 7.844], [3.065, 5.336, 7.846], [-7.675, 2.664, 7.842], [-4.614, 2.661, 7.864], [-0.016, 5.323, 7.886], [-1.53, 2.647, 7.888], [1.546, 2.676, 7.887], [-3.082, 5.269, 9.725], [-7.638, 2.683, 9.724], [3.031, 5.354, 9.728], [-4.612, 2.66, 9.742], [-0.082, 5.292, 9.812], [-1.468, 2.604, 9.813], [1.552, 2.747, 9.813], [-1.604, 6.228, 10.376], [-1.517, 0.817, 10.379], [-3.049, 3.48, 10.374], [3.122, 3.597, 10.384], [-6.104, 3.605, 10.372], [1.465, 6.224, 10.376], [0.0, 3.548, 10.439], [4.623, 4.435, 11.639], [-2.931, 3.331, 12.234], [-6.022, 3.784, 12.23], [1.265, 6.212, 12.234], [-0.001, 3.539, 12.48], [-0.754, 1.338, 13.111], [2.29, 3.987, 13.095], [-1.52, 5.295, 13.118], [-0.818, 7.448, 13.498], [-3.875, 4.981, 13.524], [3.179, 6.189, 13.514], [-4.606, 2.665, 13.638], [-2.066, 3.136, 14.562], [1.382, 1.953, 14.554], [0.702, 5.529, 14.561], [4.628, 4.436, 14.539], [2.401, 3.956, 15.533], [-0.818, 1.274, 15.561], [-1.545, 5.384, 15.553], [-3.856, 4.735, 16.158], [-0.631, 7.587, 16.134], [2.979, 6.28, 16.17], [0.009, 3.54, 16.359], [4.64, 4.426, 16.988], [0.743, 5.775, 17.148], [1.557, 1.772, 17.14], [-2.292, 3.073, 17.155], [2.352, 4.002, 17.96], [-1.564, 5.332, 17.986], [-0.778, 1.287, 17.987], [-4.602, 2.652, 17.864], [-0.716, 7.542, 18.765], [3.046, 6.244, 18.845], [-3.858, 4.831, 18.824], [0.009, 3.545, 18.831], [4.627, 4.433, 19.617], [0.763, 5.75, 19.689], [1.527, 1.772, 19.664], [-2.285, 3.097, 19.711], [2.327, 3.983, 20.439], [-1.545, 5.332, 20.543], [-0.759, 1.307, 20.546], [-4.62, 2.663, 20.367], [-0.012, 3.549, 21.364], [-3.832, 4.843, 21.345], [3.062, 6.235, 21.36], [-0.744, 7.528, 21.323], [4.654, 4.438, 22.14], [0.736, 5.767, 22.323], [1.524, 1.741, 22.23], [-2.288, 3.106, 22.384], [2.351, 3.988, 22.907], [-1.58, 5.331, 23.118], [-0.793, 1.3, 23.09], [-4.595, 2.654, 23.037], [0.052, 3.565, 23.805], [-3.902, 4.851, 23.884], [3.026, 6.199, 23.9], [-0.714, 7.543, 23.824]]}, "structure_relaxed_in_r2scan": {"lattice_angstrom": [[6.152, 5.327, 0.0], [-7.689, 2.664, 0.0], [-3.725, 0.446, 39.502]], "species": ["Ti", "Ti", "Ti", "Ti", "Ni", "Ni", "Ga", "Ga", "Ga", "Ga", "Ni", "Ni", "Ni", "Ni", "Ni", "Ni", "Ni", "Si", "Si", "Si", "Si", "Si", "Si", "Si", "C", "C", "C", "C", "C", "C", "C", "Si", "Si", "Si", "Si", "Si", "Si", "Si", "C", "C", "C", "C", "C", "C", "C", "Si", "Si", "Si", "Si", "Si", "Si", "Si", "C", "C", "C", "C", "C", "C", "C", "Si", "Si", "Si", "Si", "Si", "Si", "Si", "C", "C", "C", "C", "C", "C", "C", "Si", "Si", "Si", "Si", "Si", "Si", "Si", "C", "C", "C", "C", "C", "C", "C", "Si", "Si", "Si", "Si", "Si", "Si", "Si", "C", "C", "C", "C", "C", "C", "C", "Si", "Si", "Si", "Si", "Si", "Si", "Si", "C", "C", "C", "C", "C", "C", "C", "Si", "Si", "Si", "Si", "Si", "Si", "Si", "C", "C", "C", "C", "C", "C", "C", "Si", "Si", "Si", "Si", "Si", "Si", "Si", "C", "C", "C", "C", "C", "C", "C", "Ti", "Si", "Si", "Si", "Ni", "Si", "Si", "Si", "Ni", "Ni", "Ni", "Ni", "Ti", "Ti", "Ti", "Ti", "Ni", "Ni", "Ni", "Ga", "Ga", "Ga", "Ga", "Ni", "Ni", "Ni", "Ni", "Ti", "Ti", "Ti", "Ti", "Ni", "Ni", "Ni", "Ni", "Ga", "Ga", "Ga", "Ga", "Ni", "Ni", "Ni", "Ni", "Ti", "Ti", "Ti", "Ti", "Ni", "Ni", "Ni", "Ni", "Ga", "Ga", "Ga", "Ga", "Ni", "Ni", "Ni", "Ni"], "cartesian_positions_angstrom": [[-2.524, 3.959, -14.704], [0.747, 6.694, -14.633], [4.346, 5.273, -14.529], [1.655, 2.671, -14.483], [-1.635, 6.186, -14.222], [-0.936, 2.231, -14.012], [-0.16, 4.573, -13.124], [-7.07, 2.915, -13.077], [-3.24, 1.81, -13.137], [-3.754, 5.715, -13.017], [2.385, 4.794, -12.79], [-4.809, 3.585, -12.773], [0.713, 2.532, -12.363], [-2.379, 3.814, -12.186], [0.828, 6.552, -12.121], [-1.452, 0.825, -11.886], [-1.649, 6.258, -11.775], [3.022, 5.287, -10.512], [-4.656, 2.733, -10.485], [-1.502, 2.683, -10.398], [-0.022, 5.316, -10.365], [1.553, 2.649, -10.372], [-3.099, 5.322, -10.35], [-7.653, 2.695, -10.32], [1.536, 6.239, -9.828], [-3.089, 3.54, -9.785], [-1.565, 0.888, -9.788], [0.01, 3.56, -9.737], [3.069, 3.552, -9.765], [-6.142, 3.563, -9.697], [-1.55, 6.22, -9.715], [1.527, 6.234, -7.906], [-3.079, 3.554, -7.876], [-1.552, 0.892, -7.894], [-0.002, 3.558, -7.854], [3.072, 3.562, -7.874], [-6.152, 3.555, -7.84], [-1.548, 6.223, -7.848], [-3.084, 1.78, -7.267], [1.536, 4.457, -7.259], [-1.546, 4.444, -7.247], [-4.612, 4.449, -7.244], [-0.014, 1.779, -7.248], [-0.004, 7.103, -7.242], [4.606, 4.452, -7.251], [-0.008, 1.779, -5.352], [1.536, 4.45, -5.356], [-4.614, 4.446, -5.349], [4.608, 4.449, -5.352], [-3.081, 1.778, -5.359], [-1.544, 4.443, -5.349], [-0.001, 7.104, -5.349], [-6.155, 3.555, -4.725], [3.072, 3.558, -4.724], [-3.079, 3.552, -4.723], [-1.543, 6.22, -4.723], [-1.544, 0.893, -4.722], [-0.002, 3.557, -4.726], [1.536, 6.22, -4.722], [-6.152, 3.552, -2.832], [3.076, 3.552, -2.832], [-3.076, 3.552, -2.832], [-1.538, 6.215, -2.832], [-1.538, 0.888, -2.832], [0.0, 3.552, -2.832], [1.538, 6.215, -2.832], [-4.614, 2.664, -2.209], [-3.076, 5.327, -2.209], [-1.538, 2.664, -2.209], [0.0, 5.327, -2.209], [0.0, 0.0, -2.209], [1.538, 2.664, -2.209], [3.076, 5.327, -2.209], [-4.614, 2.664, -0.315], [-3.076, 5.327, -0.315], [-1.538, 2.664, -0.315], [0.0, 5.327, -0.315], [0.0, 0.0, -0.315], [1.538, 2.664, -0.315], [3.076, 5.327, -0.315], [-6.152, 3.552, 0.315], [3.076, 3.552, 0.315], [-3.076, 3.552, 0.315], [-1.538, 6.215, 0.315], [-1.538, 0.888, 0.315], [0.0, 3.552, 0.315], [1.538, 6.215, 0.315], [-6.152, 3.552, 2.203], [3.076, 3.552, 2.203], [-3.076, 3.552, 2.203], [-1.538, 6.215, 2.203], [-1.538, 0.888, 2.203], [0.0, 3.552, 2.203], [1.538, 6.215, 2.203], [0.0, 1.776, 2.826], [1.538, 4.44, 2.826], [-4.614, 4.44, 2.826], [4.614, 4.44, 2.826], [-3.076, 1.776, 2.826], [-1.538, 4.44, 2.826], [0.0, 7.103, 2.826], [0.0, 1.778, 4.722], [1.535, 4.439, 4.722], [-4.612, 4.44, 4.721], [4.613, 4.439, 4.72], [-3.077, 1.772, 4.721], [-1.537, 4.437, 4.722], [-0.003, 7.104, 4.721], [-6.149, 3.554, 5.351], [3.076, 3.553, 5.349], [-3.076, 3.546, 5.351], [-1.541, 6.214, 5.349], [-1.537, 0.886, 5.349], [-0.001, 3.551, 5.358], [1.533, 6.216, 5.351], [-3.067, 3.532, 7.238], [1.516, 6.214, 7.239], [-6.142, 3.568, 7.238], [3.068, 3.549, 7.237], [-1.538, 0.893, 7.238], [-1.534, 6.209, 7.238], [-0.002, 3.55, 7.255], [-3.08, 5.314, 7.843], [3.066, 5.335, 7.844], [-7.678, 2.666, 7.842], [-4.615, 2.662, 7.869], [-0.015, 5.327, 7.876], [-1.534, 2.649, 7.877], [1.545, 2.674, 7.875], [-3.078, 5.276, 9.725], [-7.648, 2.688, 9.725], [3.031, 5.351, 9.728], [-4.616, 2.662, 9.758], [-0.07, 5.29, 9.796], [-1.475, 2.619, 9.797], [1.54, 2.74, 9.794], [-1.596, 6.231, 10.374], [-1.526, 0.828, 10.376], [-3.046, 3.491, 10.378], [3.116, 3.591, 10.375], [-6.117, 3.608, 10.376], [1.468, 6.216, 10.379], [-0.002, 3.549, 10.408], [4.617, 4.435, 11.598], [-2.916, 3.353, 12.227], [-6.064, 3.802, 12.224], [1.277, 6.174, 12.228], [0.0, 3.525, 12.472], [-0.739, 1.342, 13.164], [2.262, 4.003, 13.15], [-1.529, 5.27, 13.168], [-0.819, 7.423, 13.445], [-3.918, 4.986, 13.469], [3.19, 6.211, 13.468], [-4.617, 2.663, 13.56], [-2.13, 3.122, 14.582], [1.417, 1.911, 14.579], [0.704, 5.59, 14.58], [4.614, 4.429, 14.515], [2.333, 3.945, 15.557], [-0.809, 1.321, 15.567], [-1.524, 5.348, 15.566], [-3.858, 4.775, 16.176], [-0.693, 7.574, 16.163], [3.0, 6.253, 16.183], [-0.006, 3.537, 16.397], [4.615, 4.432, 16.982], [0.739, 5.77, 17.11], [1.55, 1.765, 17.119], [-2.301, 3.083, 17.119], [2.33, 3.996, 17.994], [-1.562, 5.338, 18.005], [-0.779, 1.293, 18.008], [-4.604, 2.644, 17.845], [-0.726, 7.549, 18.823], [3.075, 6.216, 18.893], [-3.834, 4.848, 18.855], [-0.006, 3.549, 18.876], [4.627, 4.43, 19.676], [0.772, 5.76, 19.69], [1.543, 1.775, 19.669], [-2.292, 3.089, 19.723], [2.294, 3.986, 20.471], [-1.532, 5.314, 20.511], [-0.745, 1.311, 20.531], [-4.619, 2.654, 20.361], [-0.008, 3.549, 21.402], [-3.816, 4.85, 21.375], [3.081, 6.234, 21.401], [-0.725, 7.528, 21.359], [4.707, 4.435, 22.287], [0.768, 5.76, 22.351], [1.553, 1.763, 22.242], [-2.281, 3.101, 22.467], [2.386, 3.999, 22.948], [-1.542, 5.313, 23.142], [-0.77, 1.316, 23.113], [-4.593, 2.658, 23.031], [0.096, 3.563, 23.814], [-3.87, 4.851, 23.909], [3.019, 6.225, 23.943], [-0.716, 7.534, 23.844]]}}], "notes_on_the_results": {"notes": ["in its cell the two crystals have mixed, so the interface isn't abrupt: the barrier there is that of the mixed layer found, and not of the contact's own crystal and face, and the interface energy includes the heat of that reaction, as far as this thin cell and short search let it go", "the search could add or remove atoms at the chemical potentials given, as if from a reservoir, and the interface energy includes what that gained; had the two crystals been their only source, with pure elements left over, the same cells would give 2.50 J/m², or less if those elements reacted in turn"]}, "run_times": ["structure search with the learned potential PET-MAD (202 atoms): 931 s on 16 vCPUs (AMD EPYC).", "r²SCAN relaxation in our DFT code (202 atoms): 513 s on 16 vCPUs (AMD EPYC).", "r²SCAN single point in our DFT code (202 atoms): 1,323 s on 16 vCPUs (AMD EPYC)."]}